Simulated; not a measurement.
{"formula": "MoPt12Ga3", "space_group": "P4/mmm", "property": "relaxed structure and formation energy", "method": {"name": "r²SCAN", "program": "our DFT code", "known_error": "On alloys and other crystals with few anions or none in our tests, it missed measured formation enthalpies by 0.05 eV per atom and volumes by 1.5% on average. Its competing phases and elements may have used any of our builds. Put on one zero, their energies agreed within 0.13 meV per atom in nine of ten, but about one magnetic run in fifty ended in another state."}, "notes": ["A learned potential took the relaxation's first steps, and DFT finished it. No distortion of lower symmetry was looked for, except any that an order of spins or orbitals brings, so the crystal may be unstable against one.", "The values with spin–orbit coupling rest on a further run, with no atom moved and the spins started along c. All the others leave it out. In our tests on six compounds, our DFT code and VASP differed by 0.01 eV per atom on average in the coupling's effect on the formation energy.", "The hull is built from a list of measured and predicted phases of these elements, in the same method. Most of those were relaxed by a learned potential and then loosely by DFT, which in a few left the potential's cell as it was.", "In our tests the cohesive energies of 22 transition metals missed by 0.4 eV per atom on average, and a compound carries its elements' errors in proportion.", "The states at the Fermi level are averaged over about 0.1 eV.", "A label such as Pt1 counts that element's sites, in the structure's order.", "The formation energy is relative to bcc Mo, fcc Pt and α-Ga.", "Our list of phases has no other structure of this formula, so none was compared.", "r²SCAN can give a metal moments that are too large, or that the real one lacks, and can choose the wrong order."], "caution": "Some of these results are doubtful; see the notes after them.", "structure": {"cell": {"a": 3.921, "c": 15.661}, "sites": [["Mo", "1a", 0, 0, 0], ["Pt", "1c", 0.5, 0.5, 0], ["Pt", "1d", 0.5, 0.5, 0.5], ["Pt", "2h", 0.5, 0.5, 0.2486], ["Pt", "4i", 0, 0.5, 0.1229], ["Pt", "4i", 0, 0.5, 0.3755], ["Ga", "1b", 0, 0, 0.5], ["Ga", "2g", 0, 0, 0.2584]], "relaxed_in": "r²SCAN", "before_relaxation": {"source": "a calculated one from the Alexandria database", "space_group": "P4/mmm", "cell": {"a": 3.953, "c": 15.81}, "sites": [["Mo", "1a", 0, 0, 0], ["Pt", "1c", 0.5, 0.5, 0], ["Pt", "1d", 0.5, 0.5, 0.5], ["Pt", "2h", 0.5, 0.5, 0.2484], ["Pt", "4i", 0, 0.5, 0.1224], ["Pt", "4i", 0, 0.5, 0.3755], ["Ga", "1b", 0, 0, 0.5], ["Ga", "2g", 0, 0, 0.2581]]}}, "values": {"formation_energy_eV_per_atom": -0.422, "energy_above_hull_meV_per_atom": 17, "cohesive_energy_eV_per_atom": 5.57, "band_gap_eV": 0.0, "states_at_fermi_level_per_eV_per_atom": 0.53, "unenhanced_sommerfeld_coefficient_mJ_per_K2_per_mol_of_atoms": 1.24, "density_g_per_cm3": 18.25, "volume_Å3_per_atom": 15.05, "magnetic_order": "ferromagnetic", "kind_of_order_is_decided_in_this_method": false, "net_moment_μB_per_formula_unit": 0.72, "formation_energy_with_spin_orbit_eV_per_atom": -0.397, "band_gap_with_spin_orbit_eV": 0.0, "states_at_fermi_level_with_spin_orbit_per_eV_per_atom": 0.49, "dimensions_of_bonding": 3, "is_polar": false, "nearest_neighbours_Å": {"Pt–Ga": 2.68, "Mo–Pt": 2.75, "Pt–Pt": 2.75}, "neighbours": {"Mo": "12 Pt (8 at 2.75 and 4 at 2.77 Å) [cuboctahedron]", "Pt1": "8 Pt at 2.75 Å and 4 Mo at 2.77 Å [cuboctahedron]", "Pt2 and Pt3": "8 Pt at 2.77 to 2.79 Å and 4 Ga at 2.77 to 2.78 Å [cuboctahedron]", "Pt4": "2 Mo at 2.75 Å, 8 Pt (2 at 2.75, 4 at 2.77 and 2 at 2.78 Å) and 2 Ga at 2.89 Å [cuboctahedron]", "Pt5": "4 Ga (2 at 2.68 and 2 at 2.77 Å) and 8 Pt (6 at 2.77 and 2 at 2.79 Å) [cuboctahedron]", "Ga1 and Ga2": "12 Pt at 2.68 to 2.89 Å [cuboctahedron]"}, "shortest_distances_of_other_pairs_Å": {"Ga–Ga": 3.78, "Mo–Mo": 3.92}, "lowest_mixture_of_other_formulas": [{"formula": "Pt3Ga", "space_group": "P4/mbm", "share_of_atoms": 0.75, "formation_energy_eV_per_atom": -0.48, "structure_is_from": "the Materials Project"}, {"formula": "MoPt4", "space_group": "I4/m", "share_of_atoms": 0.156, "formation_energy_eV_per_atom": -0.279, "structure_is_by_analogy": true}, {"formula": "MoPt2", "space_group": "Immm", "share_of_atoms": 0.094, "formation_energy_eV_per_atom": -0.387, "structure_is_from": "the Materials Project"}], "energy_above_that_mixture_meV_per_atom": 17}, "notes_on_the_results": {"notes": ["The magnetic order is undecided, since the lowest states are too close to rank with confidence."]}, "run_times": {"relaxation_and_ground_state": ["The learned potential PET-MAD, first guess at the structure, which DFT may not use (16 atoms): 14 s on 4 vCPUs (AMD EPYC).", "Our DFT code, r²SCAN single point, 4 runs (16 atoms): from 28 s (196 k-points, light settings) to 64 s (200 k-points, spin-polarised, light settings) on 4 vCPUs (Intel Xeon), summing to 2.9 min.", "Our DFT code, r²SCAN single point, 7 runs (spin-polarised): from 11 s (16 atoms, 256 k-points, light settings) to 1.8 min (16 atoms, 1,152 k-points) on 16 vCPUs, summing to 5.8 min.", "Our DFT code, r²SCAN relaxation (16 atoms, 196 k-points, spin-polarised, 4 steps): 46 s on 16 vCPUs (Intel Xeon).", "Our DFT code, r²SCAN single point, 2 runs (32 atoms, 128 k-points, spin-polarised, light settings): 2.1 to 2.4 min each on 16 vCPUs (Intel Xeon).", "Our DFT code, r²SCAN single point (64 atoms, 49 k-points, spin-polarised, light settings): 44 min on 32 vCPUs (Intel Xeon).", "Our DFT code, r²SCAN single point with band energies (16 atoms, 1,152 k-points, bands at 111 k-points, spin-polarised): 2.4 min on 16 vCPUs (Intel Xeon).", "Our DFT code, r²SCAN single point with density of states, 2 runs (16 atoms, 98 k-points, 784-point k-mesh for the density of states, spin-polarised): 15 to 34 s each on 16 vCPUs.", "Our DFT code, r²SCAN+SOC single point with density of states (16 atoms, 98 k-points, 784-point k-mesh for the density of states): 1.9 min on 16 vCPUs (Intel Xeon).", "Together these used 28 vCPU-hours."]}}